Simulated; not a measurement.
{"material": "A free film of wurtzite (P6₃mc) AlN with (0001) faces, 6 layers of cations thick, in a 2×2 cell, at its crystal's own lattice, with 4 × (OH⁻ added on the polarisation's positive face and H⁺ added on its negative one) in the cell", "series": ["A free film of wurtzite (P6₃mc) AlN with (0001) faces, 6 layers of cations thick, in a 2×2 cell, at its crystal's own lattice. What changes is what cancels the polarisation's bound charge.", "A free film of wurtzite (P6₃mc) AlN with (0001) faces, 6 layers of cations thick, in a 2×2 cell, at its crystal's own lattice, with n × (OH⁻ added on the polarisation's positive face and H⁺ added on its negative one) in the cell. What changes is the number n.", "A free film of a compound in the phase wurtzite (P6₃mc) with (0001) faces, 6 layers of cations thick, in a 2×2 cell, at its crystal's own lattice, with 4 × (OH⁻ added on the polarisation's positive face and H⁺ added on its negative one) in the cell. What changes is the compound."], "method": "Plane-wave PAW DFT in VASP 6.6.1, with static nuclei and a 600 eV cutoff, on a neutral periodic film of Al24N24H8O4 with 14 Å of vacuum and a dipole correction. It was cut from the crystal's r²SCAN+rVV10 structure (indexed on a cell of 3.102, 3.102 and 4.970 Å at 90.0°, 90.0° and 120.0°), with a face of 6.203 × 6.203 Å at 60.0°. Energies are on a 3×3 k-mesh. There is no vibrational energy, substrate or electrode. The learned potential PET-MAD, with an electrostatic term of ours, relaxed 1710 arrangements of a face on 1 cut of the crystal, with the inside held, and then 24 whole films. It also relaxed 1 start made from the forms that like films take at another thickness or strain, in a smaller cell or in a like compound. With steps from PET-MAD, r²SCAN+rVV10 relaxed 4 structures, and this is the lowest that keeps the phase. The others ended +1.09, +1.09 and +1.16 eV from it. No larger cell was searched, and no other phase unless this film or a like one fell into it. Its cations were cut only as they can be in the face's smallest cell. Every atom was free, with no symmetry. The other functionals' values are single points on that structure and on its crystal's. By our own marks, a film keeps its phase if at most a twentieth of its middle layers' bonds break, as few are new, and as vectors they lie within 0.28 Å of the crystal's on average. A bond that moves by over 1.2 Å counts as broken.", "known_errors": ["We have no measured energy for this sort of ending.", "The crystals' ionisation energies in HSE06, one-shot or self-consistent, against 9 from photoemission on oxides and GaN: 7% off on average (our mark is 10%), and 3 are too large in size; the changes between them are 71% off (mark 50%), and 24 of 27 go the right way. This missed our marks.", "A search with twice the effort, from another seed, found a lower form, by over 0.02 J/m², in 3 of 34 films with an ending or moved ions that keep their phase. The largest gain was 0.09 J/m², or 8% of their mean surface energy.", "The records give the forms so found, but a film with no such start may have missed as much.", "With hydrogen on the faces, the levels depend on which of several nearly tied arrangements is lowest. In 33 of our first 94 watered films with several forms, those within 0.1 eV of each other differed by over 0.5 eV in the vacuum's step, and by up to 1.9 eV, or 30% of an ionisation energy.", "In PBEsol, Quantum ESPRESSO's energies for each area differ from VASP's by 1.1% on average, in 82 of our bare films.", "On average over the 39 of our bare AlN films that had both, one-shot HSE06 differs from self-consistent HSE06 by 0.2% in the energy for each area, +0.12 eV (+1.9%) in the ionisation energy and +0.01 eV (+0.3%) in the gap."], "doubts": ["Some of these results are doubtful; see the notes after them."], "thickness_at_the_crystal's_density_nm": 1.49, "r²SCAN+rVV10_phase": "Of the 48 bonds that its middle has as cut, it has broken 0, and it has made 0 new. As vectors they lie 0.07 Å from the crystal's. The coordination there is 4.0. So it keeps its phase.", "energies": {"about": "The film's energy over that of its crystal and the gases, for the area of its two faces, so it's their mean. The cell takes up 4 H2O, as free molecules at 0 K.", "excess_energy_J_per_m2": {"r²SCAN+rVV10": -0.23, "r²SCAN": -0.291, "PBEsol": -0.275, "LDA": -0.478}, "the_compound's_usual_phase": "wurtzite (P6₃mc)", "the_film's_energy_over_that_phase's_crystal_and_the_gases_meV_per_cation": {"r²SCAN+rVV10": -39.8, "r²SCAN": -50.5, "PBEsol": -47.7, "LDA": -82.9}, "energy_of_the_change_from_the_bare_film_eV": {"for": "each pair of charges", "r²SCAN+rVV10": -4.402, "r²SCAN": -4.287, "PBEsol": -4.043, "LDA": -4.356, "methods_agree_on_the_sign": "yes"}}, "r²SCAN+rVV10_stress": {"about": "The film's stress beyond its crystal's, as the mean of its two faces. It's positive where a face would shrink, and x is along the cell's first axis.", "excess_stress_N_per_m": {"xx": 4.78, "yy": 4.78, "xy": 0.0}}, "r²SCAN+rVV10_polarisation": {"the_crystal's_bound_charge_by_formal_charges": "2.84 e on each face of the cell (136 μC/cm²), positive on the top", "opposite_charge_of_the_moved_ions_e": 4, "cations'_mean_shift_against_the_anions_along_x_y_and_the_normal_A": {"in_the_crystal": [0.0, 0.0, 0.588], "in_the_film's_middle": [0.0, 0.0, 0.672]}, "about_that_shift": "The film's is the crystal's, plus the mean change in each middle cation's offset from the centre of the 5 anions that are its nearest in the unstrained crystal.", "that_shift_in_the_middle_along_the_crystal's_as_percent_of_it": 114}, "levels_eV": {"the_top's_vacuum_over_the_bottom's": {"r²SCAN+rVV10": 2.15, "r²SCAN": 2.18, "PBEsol": 2.09, "LDA": 2.08}, "a_triplet's_energy_over_this_state_in_r²SCAN+rVV10": "about 1.2. "}, "r²SCAN+rVV10_structure": {"about": "Coordinations are Hoppe's effective ones, with their weighted bond lengths. An anion's charge is Bader's, with its hydrogens'. A face's anions are those down to 1.2 Å under its outer layer of cations.", "space_group_within_0.05_A": "P3m1", "its_cut_leaves_two_like_faces": false, "the_crystal": {"coordination": 4.0, "bond_A": 1.888, "bader_charge_e": 2.42, "anions": ["8 N on 4 cations at 1.89 Å, -2.42 e"]}, "layers_of_cations_from_the_top": {"coordination": [5.3, 3.9, 4.0, 4.0, 4.0, 4.0], "bond_A": [2.015, 1.856, 1.894, 1.893, 1.894, 1.88], "bader_charge_e": [2.47, 2.43, 2.41, 2.41, 2.41, 2.41]}, "spacings_between_them_A": [2.91, 2.508, 2.519, 2.517, 2.525], "their_changes_from_the_crystal's_percent": [17.1, 0.9, 1.4, 1.3, 1.6], "each_face's_anions_and_any_foreign_ones_inside": {"top": ["4 NH on 3 cations at 1.96 Å, -1.48 e", "4 O on 4 cations at 2.04 Å, -1.68 e"], "bottom": ["4 NH on 3 cations at 1.89 Å, -1.74 e"]}, "cell_A": [[6.203, 0.0, 0.0], [3.102, 5.372, 0.0], [0.0, 0.0, 30.4]], "fractional_positions": {"H": "0.0007 0.4998 0.7704; 0.5009 0.4999 0.7704; 0.0011 0.9997 0.7703; 0.5009 0.0000 0.7703; 0.6683 0.1663 0.2296; 0.6683 0.6663 0.2296; 0.1683 0.6663 0.2296; 0.1683 0.1663 0.2296", "N": "0.0009 0.4998 0.7369; 0.5010 0.4998 0.7369; 0.0010 0.9997 0.7369; 0.5009 0.9999 0.7369; 0.6674 0.1665 0.5931; 0.1675 0.1665 0.5931; 0.1674 0.6665 0.5931; 0.6675 0.6665 0.5931; 0.8343 0.8331 0.5103; 0.3343 0.3331 0.5103; 0.8343 0.3331 0.5103; 0.3343 0.8331 0.5103; 0.6679 0.1663 0.4274; 0.6680 0.6663 0.4274; 0.1679 0.1663 0.4274; 0.1679 0.6663 0.4274; 0.3348 0.3329 0.3445; 0.3348 0.8329 0.3445; 0.8348 0.3329 0.3445; 0.8348 0.8329 0.3445; 0.6683 0.1662 0.2635; 0.6683 0.6662 0.2635; 0.1683 0.6662 0.2635; 0.1683 0.1662 0.2635", "Al": "0.1676 0.1665 0.7106; 0.6677 0.1665 0.7106; 0.1676 0.6663 0.7106; 0.6675 0.6666 0.7106; 0.3340 0.3332 0.6149; 0.8341 0.3332 0.6149; 0.8341 0.8332 0.6149; 0.3341 0.8332 0.6149; 0.6676 0.1664 0.5324; 0.1676 0.1664 0.5324; 0.1676 0.6664 0.5324; 0.6676 0.6664 0.5324; 0.8346 0.8330 0.4495; 0.3346 0.3330 0.4495; 0.8346 0.3330 0.4495; 0.3346 0.8330 0.4495; 0.6681 0.1663 0.3667; 0.6681 0.6663 0.3667; 0.1681 0.1663 0.3667; 0.1681 0.6663 0.3667; 0.3350 0.3329 0.2837; 0.3350 0.8329 0.2837; 0.8350 0.3329 0.2837; 0.8350 0.8329 0.2837", "O": "0.3339 0.3334 0.6722; 0.8341 0.3330 0.6722; 0.8341 0.8331 0.6722; 0.3343 0.8332 0.6722"}}, "notes_on_the_results": {"doubts": ["The gap of the film is closed in r²SCAN+rVV10, so electrons may have moved between its faces or into empty states. Its k-mesh is then too coarse, so its energies and the vacuum's step are unsure, and no band edge is given.", "By formal charges, the crystal's polarisation and any moved ions leave over 11 μC/cm² on each face. So its energy and stress include those of the field and the changed polarisation throughout it, and aren't its faces' own.", "The bare film that its change counts from is only metastable, 0.69 J/m² over one that has left the phase, in r²SCAN+rVV10."]}, "run_times": ["a crystal's r²SCAN+rVV10 relaxation in VASP, with steps from PET-MAD (4 atoms): 162 s on 8 vCPUs (AMD EPYC).", "a search of the faces with the learned potential PET-MAD, 5 runs (12 to 60 atoms): 251 to 740 s each on 16 vCPUs (AMD EPYC, Intel Xeon).", "a film's r²SCAN+rVV10 relaxation in VASP, with steps from PET-MAD, 7 runs (60 atoms): 1,306 to 2,716 s each on 32 vCPUs (AMD EPYC, Intel Xeon).", "relaxations with the learned potential PET-MAD, 2 runs (60 atoms): 27 to 46 s each on 8 vCPUs (AMD EPYC).", "a film's single points in VASP, in r²SCAN+rVV10, r²SCAN, PBEsol and the LDA, with Bader's charges by critic2 (60 atoms): 1,875 s on 32 vCPUs (Intel Xeon).", "a film's r²SCAN+rVV10 single point in VASP, as a triplet (60 atoms): 703 s on 32 vCPUs (AMD EPYC).", "a crystal's single points in VASP, in r²SCAN+rVV10, r²SCAN, PBEsol and the LDA, with Bader's charges by critic2, 3 runs (4 to 16 atoms): 78 to 229 s each on 8 vCPUs (AMD EPYC).", "a film's r²SCAN+rVV10 relaxation in VASP, with steps from PET-MAD, 2 runs (12 atoms): 295 to 1,958 s each on 8 vCPUs (AMD EPYC).", "a film's single points in VASP, in r²SCAN+rVV10, r²SCAN, PBEsol and the LDA, with Bader's charges by critic2 (12 atoms): 979 s on 8 vCPUs (AMD EPYC).", "a film's r²SCAN+rVV10 single point in VASP, as a triplet (12 atoms): 852 s on 8 vCPUs (AMD EPYC).", "a molecule's r²SCAN+rVV10 relaxation in VASP, and its single points in the other functionals (3 atoms): 457 s on 16 vCPUs (AMD EPYC).", "a crystal's one-shot HSE06 single point in VASP, after one in r²SCAN+rVV10, 2 runs (4 to 16 atoms): 73 to 93 s each on 8 vCPUs (AMD EPYC)."]}